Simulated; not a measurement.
{"formula": "Pd9GaSn2", "space_group": "P4/mmm", "property": "Mössbauer parameters", "of": {"nucleus": "119Sn"}, "method": {"name": "r²SCAN", "program": "dft", "known_error": "In our tests its isomer shifts missed 27 measured ones by 0.12 mm/s on average, and its splittings were typically a quarter off, and too large for tin(II)."}, "notes": ["The parameters are for atoms at rest. Velocities are for the γ ray of 23.87 keV. The splitting has the sign of eQVzz, for the excited level's tabulated quadrupole moment Q of −132 mb (Stone, IAEA, INDC(NDS)-0833, 2021).", "The isomer shift is against CaSnO₃ or SnO₂, from the density at the nucleus by a straight line that is fitted to the measured shifts of 27 sites. How well it ranks similar crystals hasn't been tested.", "Spin–orbit coupling is left out, which can move the gradients at and beside Sn. In our tests it moved some heavy elements' by next to nothing, and Bi's in Bi₂Se₃ by over half."], "values": {"sites": {"Sn": {"isomer_shift_mm_per_s": 1.67, "quadrupole_splitting_mm_per_s": -0.02, "Vzz_1e21_V_per_m2": 0.21, "asymmetry": 0, "Vzz_axis": "along c"}}}, "structure": {"cell": {"a": 3.977, "c": 11.815}, "sites": [["Pd", "1a", 0, 0, 0], ["Pd", "2e", 0, 0.5, 0.5], ["Pd", "2g", 0, 0, 0.3302], ["Pd", "4i", 0, 0.5, 0.1591], ["Ga", "1c", 0.5, 0.5, 0], ["Sn", "2h", 0.5, 0.5, 0.328]], "relaxed_in": "r²SCAN", "starting_structure": "a calculated one from the Alexandria database"}, "ground_state": {"method": "r²SCAN", "program": "dft", "energy_above_hull_meV_per_atom": 26, "magnetic_order": "none"}, "notes_on_the_results": {"notes": ["By Löwdin's projections, Sn's valence shell holds 1.41 s and 2.47 p electrons, of which the p orbital along the axis of Vzz holds 0.82 electrons, and the two across it 0.83 each on average. These counts move charge from anions to cations, so they compare only between sites with like neighbours, and to about 0.03 electron. In our tests an imbalance of under 0.2 electron followed the gradient poorly. In a few test crystals an s electron was worth about +3.6 mm/s of shift, and a p electron −0.4."]}, "run_times": {"this_property": ["r²SCAN single point with electric field gradients (12 atoms, 1,014 k-points): 15 s on 16 vCPUs (AMD EPYC).", "r²SCAN single point with electric field gradients (12 atoms, 486 k-points): 28 s on 4 vCPUs (AMD EPYC).", "r²SCAN single point (12 atoms, 486 k-points): 39 s on 4 vCPUs (AMD EPYC).", "Together these used 8.5 vCPU-minutes."]}}